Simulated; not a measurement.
{"formula": "Ba2BiIr3O12", "space_group": "C2/m", "property": "surface energy and work function", "of": {"face": "(0 0 1)", "terminations": ["O, with Ir at 0.79 Å beneath it as cut", "Ba, with 2 O at 0.14 Å beneath it as cut"]}, "method": {"name": "r²SCAN on a slab", "program": "dft", "known_error": "In our r²SCAN tests on four faces of Fe and Ni, work functions were 0.25 to 1.0 eV too low, and Fe's mean surface energy matched measurement; other magnets' are untested."}, "notes": ["The slab was started in the crystal's magnetic order, and no other was tried at the face.", "The surface stress is rough: in our test on one face of a metal, it went from 0.8 to 1.9 N/m with the mesh and the thickness.", "The moments are sizes, for each element's outermost atoms, however deep those lie. Each is within a sphere whose radius is about 0.4 of its atom's shortest bond, so a change in that bond at the face changes the value by that alone.", "The cut breaks 11.7 Ba–O (2.95 to 3.07 Å), 4.7 Ir–O (1.95 Å) and 2.3 Bi–O (2.19 Å) bonds per nm², besides 9.4 Ba–O (3.43 to 3.50 Å) contacts, for the two new faces together.", "The slab's two sides differ, so its energy and stress are their means, and any pair of numbers is in the order of the terminations.", "The slab is bare and stoichiometric. A learned potential (PET-OMat) chose its cut and starting positions, from which r²SCAN relaxed it, with its middle held. A reconstruction may have been missed, and no other thickness was tried.", "The values leave out spin–orbit coupling.", "The remaining notes are on the crystal's structure and ground state.", "Without a U, r²SCAN can turn an insulating oxide or halide with moments into a metal.", "The magnetic orders were compared without spin–orbit coupling, which is strong on Ir, and can change which is lowest.", "r²SCAN can give a metal moments that are too large, or that the real one lacks, and can choose the wrong order."], "caution": "Some of these results are doubtful; see the notes after them.", "structure": {"cell": {"a": 12.221, "b": 6.993, "c": 7.278, "beta": 125.68}, "sites": [["Ba", "4i", 0.3984, 0, 0.6557], ["Bi", "2a", 0, 0, 0], ["Ir", "2c", 0, 0, 0.5], ["Ir", "4e", 0.25, 0.25, 0], ["O", "4i", 0.1012, 0, 0.3664], ["O", "4i", 0.2228, 0, 0.077], ["O", "8j", 0.1091, 0.3051, 0.0277], ["O", "8j", 0.1167, 0.2142, 0.6792]], "relaxed_in": "r²SCAN", "starting_structure": "a calculated one from the Alexandria database", "slab": {"atoms": 72, "thickness_A": 11.8, "surface_cell": {"a": 6.99, "b": 12.22, "gamma": 90.0}}}, "values": {"mean_surface_energy_J_per_m2": 0.78, "work_function_eV": [5.19, 4.04], "mean_tensile_surface_stress_averaged_over_directions_N_per_m": -1.7, "outer_atoms_move_out_from_slab_middle_A": [{"O": -0.03}, {"Ba": -0.31}], "moment_within_spheres_of_topmost_atoms_μB": [{"Ir": 0.3}, {"Ir": 0.76}], "their_moment_within_spheres_in_the_crystal_μB": [{"Ir": 0.72}, {"Ir": 0.64}]}, "ground_state": {"method": "r²SCAN", "program": "dft", "energy_above_hull_meV_per_atom": 39, "magnetic_order": "antiferromagnetic"}, "notes_on_the_results": {"notes": ["Relaxing moves O atoms by up to 1.6 Å, so the values are of a face that has rearranged, and may no longer end as it was cut.", "The remaining notes are on the crystal's structure and ground state.", "The crystal's relaxation began in space group R-3m with 18 atoms in the primitive cell, and didn't keep that symmetry.", "Against the structure on which the magnetic orders were first compared, the lowest one's relaxation strains the crystal by up to 2.6% and shifts atoms by up to 0.80 Å."]}, "run_times": {"this_property": ["The learned potential PET-OMat, first guess at the structure, which DFT may not use (36 atoms): 13 s on 4 vCPUs (AMD EPYC).", "The learned potential PET-OMat, screening and relaxations of candidate slabs, 4 runs: from 5.0 min (at most 96 atoms, 1 face) to 21 min (at most 159 atoms, 8 faces) on 16 vCPUs (AMD EPYC), summing to 47 min.", "r²SCAN relaxation in a fixed cell, 4 runs (spin-polarised, cell with vacuum): from 2.6 min (36 atoms, 36 k-points, 8 steps) to 18 min (108 atoms, 18 k-points, 9 steps) on 16 vCPUs (Intel Xeon), summing to 39 min.", "r²SCAN single point, 8 runs (spin-polarised): from 3.2 min (36 atoms, 64 k-points, cell with vacuum) to 16 min (108 atoms, 32 k-points, cell with vacuum) on 16 vCPUs (Intel Xeon), summing to 76 min.", "Together these used 43 vCPU-hours.", "These runs were for 4 cuts of its faces together."]}}